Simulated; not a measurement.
{"formula": "NaPtCd2", "space_group": "Fm-3m", "property": "relaxed structure and formation energy", "method": {"name": "r²SCAN", "program": "our DFT code", "known_error": "On alloys and other crystals with few anions or none in our tests, it missed measured formation enthalpies by 0.05 eV per atom and volumes by 1.5% on average. Its competing phases and elements may have used any of our builds. Put on one zero, their energies agreed within 0.13 meV per atom in nine of ten, but about one magnetic run in fifty ended in another state."}, "notes": ["A learned potential took the relaxation's first steps, and DFT finished it. No distortion of lower symmetry was looked for, except any that an order of spins or orbitals brings, so the crystal may be unstable against one.", "The values with spin–orbit coupling rest on a further run, with no atom moved. All the others leave it out. In our tests on six compounds, our DFT code and VASP differed by 0.01 eV per atom on average in the coupling's effect on the formation energy.", "The hull is built from a list of measured and predicted phases of these elements, in the same method. Most of those were relaxed by a learned potential and then loosely by DFT, which in a few left the potential's cell as it was.", "In our tests the cohesive energies of 22 transition metals missed by 0.4 eV per atom on average, and a compound carries its elements' errors in proportion.", "The states at the Fermi level are averaged over about 0.1 eV.", "The formation energy is relative to bcc Na, fcc Pt and hcp Cd.", "The relaxed crystal is itself among the listed phases, one from the Materials Project."], "values": {"formation_energy_eV_per_atom": -0.309, "energy_above_hull_meV_per_atom": 37, "cohesive_energy_eV_per_atom": 2.53, "band_gap_eV": 0.0, "states_at_fermi_level_per_eV_per_atom": 0.33, "unenhanced_sommerfeld_coefficient_mJ_per_K2_per_mol_of_atoms": 0.78, "density_g_per_cm3": 9.87, "volume_Å3_per_atom": 18.63, "magnetic_order": "none", "formation_energy_with_spin_orbit_eV_per_atom": -0.287, "band_gap_with_spin_orbit_eV": 0.0, "states_at_fermi_level_with_spin_orbit_per_eV_per_atom": 0.34, "dimensions_of_bonding": 3, "is_polar": false, "nearest_neighbours_Å": {"Na–Cd": 2.89, "Pt–Cd": 2.89}, "neighbours": {"Na": "8 Cd at 2.89 Å and 6 Pt at 3.34 Å", "Pt": "8 Cd at 2.89 Å and 6 Na at 3.34 Å", "Cd": "4 Pt at 2.89 Å, 4 Na at 2.89 Å and 6 Cd at 3.34 Å"}, "lowest_mixture_of_other_formulas": [{"formula": "Na6Pt7Cd16", "space_group": "Fm-3m", "share_of_atoms": 0.806, "formation_energy_eV_per_atom": -0.354, "structure_is_by_analogy": true}, {"formula": "NaPtCd", "space_group": "Imma", "share_of_atoms": 0.167, "formation_energy_eV_per_atom": -0.367, "structure_is_from": "Alexandria"}, {"formula": "Na", "share_of_atoms": 0.028}], "energy_above_that_mixture_meV_per_atom": 37}, "structure": {"cell": {"a": 6.681}, "sites": [["Na", "4a", 0, 0, 0], ["Pt", "4b", 0.5, 0.5, 0.5], ["Cd", "8c", 0.25, 0.25, 0.25]], "relaxed_in": "r²SCAN", "before_relaxation": {"source": "a calculated one from the Open Quantum Materials Database", "space_group": "Fm-3m", "cell": {"a": 6.729}, "sites": [["Na", "4a", 0, 0, 0], ["Pt", "4b", 0.5, 0.5, 0.5], ["Cd", "8c", 0.25, 0.25, 0.25]]}}, "notes_on_the_results": {"notes": ["Another structure of this formula, one built by analogy with a form of CaPdCd₂, in space group Pnma, lies 28 meV per atom below the crystal. That structure has a formation energy of −0.337 eV per atom and 21.9 Å³ per atom, and is listed with 16 atoms in its primitive cell. On its own mesh of k-points, that structure's gap is zero in r²SCAN.", "No lower state came from starting with parallel spins."]}, "run_times": {"relaxation_and_ground_state": ["The learned potential PET-MAD, first guess at the structure, which DFT may not use (4 atoms): 10 s on 4 vCPUs (AMD EPYC).", "Our DFT code, r²SCAN single point, 4 runs (4 atoms): from 3 s (5×5×5 k-mesh, spin-polarised) to 3 s (432 k-points, spin-polarised, light settings) on 4 vCPUs (AMD EPYC), summing to 12 s.", "Our DFT code, r²SCAN relaxation, 2 runs (4 atoms, 4 steps): 4 s (8×8×8 k-mesh) and 7 s (14×14×14 k-mesh) on 4 vCPUs (AMD EPYC).", "Our DFT code, r²SCAN single point with band energies (4 atoms, 9×9×9 k-mesh, bands at 108 k-points): 5 s on 4 vCPUs (AMD EPYC).", "Our DFT code, r²SCAN single point with density of states (4 atoms, 12×12×12 k-mesh): 6 s on 4 vCPUs (AMD EPYC).", "Our DFT code, r²SCAN+SOC single point with density of states (4 atoms, 12×12×12 k-mesh): 7 s on 16 vCPUs (AMD EPYC).", "Together these used 4.8 vCPU-minutes."]}}